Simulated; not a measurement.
{"material": "amorphous SiO₂/largely crystalline HfO₂ with an oxide layer of 75% Lu and 25% Gd", "family": "dipole layers between amorphous silica and largely crystalline hafnia", "design": {"dopant": "Lu", "codopant": "Gd", "share": 25}, "added_cations_1e14_per_cm2": {"Gd": 1.81, "Lu": 5.44}, "method": "Learned potentials made this structure. NEP89 quenched the two films, and PET-MAD relaxed them, and then, with every mass set to 25 u, melted the middle of the stack at 5000 K, held it at 3200 K for 4.5 ps, cooled it to 1400 K in 9 ps and then to 100 K, and relaxed it. r²SCAN in VASP at 420 eV (PAW, Γ point, dipole correction) then relaxed it for up to 12 steps, towards 0.12 eV/Å. Atoms tagged 0 stayed where the potentials put them, and those tagged 2 moved as one body. A threshold shift is the vacuum step of a blank, which is the same stack with a layer of HfO₂, less this stack's. The learned potential is poor for open 4f shells, so it melted Y in place of Gd, and only the DFT relaxation tells the two apart. There Gd is trivalent, with its 4f electrons held in the core, so their levels are left out of the gap. Our DFT code has no PAW file of Eu, Gd or Yb with 4f in the core, so VASP calculated these cells. The undoped ones are our DFT code's.", "check_against_measurements": "This method missed its check: for six elements, differences between mean shifts were 0.32 V off, where 0.25 was allowed and predicting no change gives 0.44. That supports a large change's direction, and not its size. The other quantities are unchecked. Measured with Gd alone, in other stacks: about −0.35 V from a cap of unknown dose, though +0.11 V without the gate's silicon overlayer (Caraveo-Frescas et al., Applied Physics Letters, 2012). No measured shift was compared for Lu.", "limits": "There is no silicon channel, gate metal or fixed charge, and the layer was put at the interface by hand. The potentials have no explicit long-range electrostatics. PET-MAD's energies favour large dipoles more than r²SCAN's do, so it probably exaggerates differences between layers. The slab's free faces can set its gap. The melt's height is fixed by an assumed volume for each oxide, which the added thickness mostly repeats.", "note": "This is one small glass. Its step scatters from glass to glass by 0.6 to 1.2 V, depending on the layer, so only the mean of many is a prediction. A state's shares are of its weight inside VASP's PAW spheres, and another division would give other shares.", "zero_of_the_shifts": "The blank only adds HfO₂ to HfO₂, which should shift nothing, yet its vacuum step lies 0.26 ± 0.05 V from that of the stack with no layer, for an unknown cause. So the zero of these shifts is unsure by about that much, and those from the blank were mostly more negative than the measured ones.", "threshold_shift_of_all_cells_V": {"mean": -0.373, "standard_error": 0.072, "cells": 128, "mean_from_the_stack_with_no_layer": -0.108}, "r2SCAN": {"vacuum_step_hafnia_less_silica_eV": -1.488, "slab_gap_eV": 3.844, "highest_filled_state_shares": {"O": 0.9, "Si": 0.0, "Hf": 0.09, "Gd": 0.0, "Lu": 0.01}, "lowest_empty_state_shares": {"O": 0.21, "Si": 0.01, "Hf": 0.12, "Gd": 0.57, "Lu": 0.08}, "threshold_shift_V": -0.44, "largest_force_left_eV_per_angstrom": 0.131, "dopants": {"Gd": {"effective_coordination_number": 4.48, "oxygen_bond_angstrom": 2.262, "share_of_its_oxygens_on_Si": 0.44, "share_of_its_oxygens_on_Hf": 0.67}, "Lu": {"effective_coordination_number": 4.53, "oxygen_bond_angstrom": 2.151, "share_of_its_oxygens_on_Si": 0.48, "share_of_its_oxygens_on_Hf": 0.52}}, "Si_O_Si_bridges": 41, "oxygens_on_one_Si": 14, "O_O_bonds": 0}, "structure_from_the_learned_potentials": {"cell_angstrom": [10.5, 10.5, 29.0], "elements": "O O O O Si O O Si Si Si O O Si O O O O Si Si O O O O O Si Si O Si O O O O O Si Si Si O Si Si Si Si O O O O O O Si O O O O O O O O O O Si Si Si O O Si O O Si O O O Si O O O O O Hf O O Hf O O O O Hf O O O O O O O Hf O Hf O Hf O O Hf O O Hf Hf Hf Hf O Hf Hf O O Hf O O Hf O O O O O O Hf Hf O Hf O O O O O Hf Hf Hf O O Hf O Hf O O Hf O O O Gd O Lu Lu O Lu Gd Lu Lu O O O O O O O Lu O O O", "tags": "10110100000110001001000101100101011111111000110110010101111011101001000121111222212212211111221112221112111221121212212121112112121222221221122211111111111111111111", "positions_angstrom": [[2.077, 6.004, 10.346], [8.428, 9.501, 7.312], [1.258, 2.505, 9.494], [7.604, 4.274, 15.355], [6.46, 1.243, 5.836], [9.232, 5.365, 13.478], [7.334, 5.438, 5.553], [0.918, 10.482, 6.35], [5.293, 10.36, 8.081], [8.407, 6.592, 6.011], [3.147, 2.494, 5.919], [10.267, 8.308, 16.985], [7.767, 9.392, 10.928], [2.041, 4.934, 5.889], [6.105, 4.55, 7.803], [6.341, 0.931, 7.428], [5.207, 0.054, 9.671], [0.314, 2.493, 8.163], [7.405, 8.448, 8.008], [2.173, 9.889, 9.856], [0.814, 1.424, 7.072], [8.409, 8.034, 5.181], [5.873, 8.886, 7.619], [4.697, 5.506, 9.717], [0.693, 5.272, 6.757], [5.308, 0.137, 11.277], [5.636, 1.557, 11.952], [3.574, 0.929, 5.964], [9.287, 2.164, 8.556], [5.178, 2.999, 9.929], [3.861, 0.274, 7.44], [3.887, 10.093, 11.861], [2.281, 0.068, 5.452], [0.8, 9.415, 9.147], [0.202, 6.767, 16.626], [9.153, 4.692, 14.995], [3.989, 6.292, 12.078], [0.699, 6.385, 9.534], [9.203, 1.203, 9.888], [5.273, 5.63, 12.907], [2.952, 9.066, 10.989], [7.872, 6.982, 7.503], [10.147, 10.115, 5.402], [5.003, 0.852, 5.166], [7.872, 0.459, 10.384], [0.414, 7.972, 9.705], [0.218, 3.897, 7.422], [5.97, 3.058, 11.389], [1.707, 1.316, 11.933], [9.927, 5.966, 5.986], [1.153, 6.205, 7.984], [3.831, 7.966, 10.184], [7.592, 0.254, 5.176], [4.63, 5.949, 14.382], [3.555, 4.084, 7.93], [7.474, 3.474, 11.211], [2.014, 8.456, 12.176], [5.271, 4.074, 12.475], [0.981, 2.469, 11.133], [6.264, 4.364, 6.171], [3.62, 6.389, 10.477], [10.196, 10.464, 9.625], [9.933, 5.596, 10.062], [4.898, 4.13, 8.843], [9.811, 2.09, 11.121], [6.743, 2.852, 5.721], [3.355, 4.049, 6.304], [0.918, 3.874, 11.854], [0.94, 9.397, 7.554], [4.732, 4.597, 5.616], [8.635, 9.6, 5.703], [7.548, 8.482, 9.611], [4.507, 9.545, 22.019], [5.232, 4.11, 16.656], [0.668, 4.412, 20.076], [0.673, 7.781, 19.768], [8.737, 9.6, 15.962], [7.276, 0.798, 23.778], [1.978, 9.543, 21.812], [0.736, 2.545, 23.401], [7.276, 7.801, 23.79], [0.112, 2.595, 18.244], [7.276, 4.294, 23.785], [4.833, 4.299, 23.827], [4.043, 0.738, 18.251], [4.832, 7.793, 23.83], [4.511, 2.547, 22.014], [6.472, 6.477, 17.962], [3.097, 0.757, 20.102], [5.931, 7.672, 20.081], [3.138, 4.095, 20.151], [3.218, 7.955, 20.048], [5.981, 2.546, 23.407], [9.754, 9.544, 22.022], [9.414, 1.003, 18.509], [3.504, 5.974, 18.34], [7.045, 2.818, 19.757], [4.834, 0.798, 23.83], [7.227, 6.054, 21.829], [5.98, 9.545, 23.41], [8.038, 0.821, 20.15], [7.901, 2.362, 17.976], [7.158, 9.349, 19.711], [0.731, 6.046, 23.403], [1.526, 2.698, 19.744], [1.669, 9.433, 19.785], [2.766, 2.581, 17.946], [3.393, 7.795, 22.298], [5.975, 6.046, 23.41], [7.352, 0.455, 15.471], [8.416, 7.793, 20.134], [8.64, 7.797, 22.312], [7.458, 8.205, 15.13], [7.226, 9.547, 21.825], [4.29, 4.087, 18.442], [4.51, 6.047, 22.01], [10.088, 4.299, 23.832], [5.86, 4.504, 19.673], [2.029, 7.798, 23.776], [0.42, 0.584, 19.799], [9.756, 6.049, 22.017], [1.675, 6.049, 19.606], [4.67, 7.667, 18.517], [4.821, 0.884, 16.366], [3.396, 4.296, 22.295], [5.35, 2.19, 18.759], [4.896, 7.952, 16.508], [1.983, 2.548, 21.812], [5.342, 9.738, 18.73], [2.029, 4.292, 23.77], [1.388, 9.428, 16.071], [3.398, 0.796, 22.296], [8.644, 4.298, 22.31], [10.089, 0.797, 23.83], [9.758, 2.549, 22.018], [0.734, 9.543, 23.402], [8.335, 4.341, 20.157], [8.646, 0.797, 22.307], [2.029, 0.793, 23.766], [2.458, 9.753, 17.828], [7.292, 6.099, 19.748], [1.98, 6.052, 21.817], [10.087, 7.794, 23.834], [7.231, 2.551, 21.824], [5.389, 9.612, 15.29], [8.182, 9.807, 17.991], [9.361, 4.338, 11.575], [8.402, 7.391, 13.388], [6.372, 9.522, 11.806], [6.153, 5.958, 15.955], [2.74, 7.121, 13.885], [6.559, 2.37, 16.313], [1.472, 10.338, 13.284], [0.771, 5.862, 17.789], [10.309, 9.398, 14.539], [6.661, 6.406, 12.802], [2.985, 9.109, 14.66], [10.28, 0.428, 16.753], [9.412, 6.074, 15.893], [1.755, 0.756, 15.19], [0.99, 2.348, 16.355], [10.254, 3.565, 15.236], [8.842, 8.771, 11.914], [1.394, 7.158, 15.549]]}, "structure_after_r2SCAN": {"cell_angstrom": [10.5, 10.5, 29.0], "elements": "O O O O Si O O Si Si Si O O Si O O O O Si Si O O O O O Si Si O Si O O O O O Si Si Si O Si Si Si Si O O O O O O Si O O O O O O O O O O Si Si Si O O Si O O Si O O O Si O O O O O Hf O O Hf O O O O Hf O O O O O O O Hf O Hf O Hf O O Hf O O Hf Hf Hf Hf O Hf Hf O O Hf O O Hf O O O O O O Hf Hf O Hf O O O O O Hf Hf Hf O O Hf O Hf O O Hf O O O Gd O Lu Lu O Lu Gd Lu Lu O O O O O O O Lu O O O", "tags": "10110100000110001001000101100101011111111000110110010101111011101001000121111222212212211111221112221112111221121212212121112112121222221221122211111111111111111111", "positions_angstrom": [[2.092, 6.026, 10.364], [8.428, 9.501, 7.312], [1.268, 2.506, 9.487], [7.64, 4.298, 15.397], [6.46, 1.243, 5.836], [9.221, 5.314, 13.442], [7.334, 5.438, 5.553], [0.918, 10.482, 6.35], [5.293, 10.36, 8.081], [8.407, 6.592, 6.011], [3.147, 2.494, 5.919], [10.254, 8.366, 16.984], [7.763, 9.35, 10.947], [2.041, 4.934, 5.889], [6.105, 4.55, 7.803], [6.341, 0.931, 7.428], [5.209, 0.044, 9.671], [0.314, 2.493, 8.163], [7.405, 8.448, 8.008], [2.186, 9.848, 9.859], [0.814, 1.424, 7.072], [8.409, 8.034, 5.181], [5.873, 8.886, 7.619], [4.696, 5.486, 9.74], [0.693, 5.272, 6.757], [5.311, 0.118, 11.275], [5.66, 1.535, 11.942], [3.574, 0.929, 5.964], [9.287, 2.164, 8.556], [5.186, 2.984, 9.914], [3.861, 0.274, 7.44], [3.89, 10.098, 11.876], [2.281, 0.068, 5.452], [0.804, 9.4, 9.149], [0.199, 6.83, 16.63], [9.177, 4.707, 14.983], [4.024, 6.271, 12.113], [0.714, 6.378, 9.54], [9.209, 1.188, 9.888], [5.259, 5.561, 12.963], [2.958, 9.054, 11.014], [7.872, 6.982, 7.503], [10.147, 10.115, 5.402], [5.003, 0.852, 5.166], [7.9, 0.422, 10.42], [0.399, 7.961, 9.706], [0.218, 3.897, 7.422], [5.988, 3.031, 11.363], [1.745, 1.298, 11.909], [9.927, 5.966, 5.986], [1.153, 6.205, 7.984], [3.868, 7.959, 10.239], [7.592, 0.254, 5.176], [4.584, 5.793, 14.44], [3.555, 4.084, 7.93], [7.494, 3.446, 11.186], [2.033, 8.465, 12.221], [5.289, 4.03, 12.464], [1.004, 2.453, 11.126], [6.264, 4.364, 6.171], [3.641, 6.381, 10.515], [10.214, 10.462, 9.62], [9.961, 5.565, 10.068], [4.898, 4.13, 8.843], [9.833, 2.072, 11.119], [6.743, 2.852, 5.721], [3.355, 4.049, 6.304], [0.922, 3.852, 11.862], [0.94, 9.397, 7.554], [4.732, 4.597, 5.616], [8.635, 9.6, 5.703], [7.555, 8.467, 9.611], [4.472, 9.525, 21.988], [5.299, 4.093, 16.718], [0.676, 4.403, 20.043], [0.674, 7.772, 19.764], [8.777, 9.664, 15.937], [7.241, 0.779, 23.748], [1.943, 9.523, 21.782], [0.701, 2.525, 23.371], [7.241, 7.781, 23.76], [0.093, 2.583, 18.257], [7.241, 4.274, 23.754], [4.798, 4.279, 23.797], [4.046, 0.727, 18.259], [4.798, 7.773, 23.799], [4.476, 2.527, 21.983], [6.475, 6.476, 17.937], [3.083, 0.728, 20.094], [5.915, 7.648, 20.048], [3.128, 4.078, 20.146], [3.207, 7.936, 20.021], [5.946, 2.526, 23.377], [9.72, 9.525, 21.991], [9.4, 0.998, 18.513], [3.497, 5.942, 18.331], [7.022, 2.808, 19.752], [4.799, 0.778, 23.799], [7.192, 6.034, 21.799], [5.945, 9.525, 23.38], [8.03, 0.803, 20.14], [7.871, 2.339, 17.983], [7.15, 9.332, 19.68], [0.696, 6.026, 23.373], [1.512, 2.685, 19.731], [1.661, 9.422, 19.768], [2.757, 2.558, 17.94], [3.358, 7.775, 22.268], [5.94, 6.026, 23.38], [7.416, 0.53, 15.461], [8.385, 7.782, 20.116], [8.605, 7.777, 22.282], [7.494, 8.282, 15.136], [7.191, 9.527, 21.795], [4.282, 4.056, 18.466], [4.475, 6.028, 21.98], [10.053, 4.279, 23.802], [5.856, 4.506, 19.648], [1.994, 7.779, 23.746], [0.405, 0.553, 19.78], [9.721, 6.029, 21.987], [1.669, 6.044, 19.585], [4.661, 7.639, 18.496], [4.894, 0.915, 16.42], [3.361, 4.277, 22.265], [5.295, 2.172, 18.869], [4.885, 7.894, 16.471], [1.948, 2.528, 21.782], [5.333, 9.706, 18.698], [1.994, 4.272, 23.739], [1.4, 9.474, 16.084], [3.363, 0.776, 22.266], [8.609, 4.278, 22.28], [10.054, 0.777, 23.8], [9.724, 2.529, 21.988], [0.7, 9.523, 23.372], [8.306, 4.325, 20.151], [8.611, 0.777, 22.277], [1.994, 0.774, 23.736], [2.467, 9.767, 17.825], [7.269, 6.083, 19.73], [1.945, 6.032, 21.786], [10.052, 7.774, 23.804], [7.196, 2.531, 21.793], [5.424, 9.624, 15.297], [8.174, 9.815, 17.967], [9.376, 4.297, 11.548], [8.404, 7.354, 13.457], [6.357, 9.488, 11.802], [6.132, 5.908, 15.968], [2.793, 7.139, 13.963], [6.607, 2.379, 16.306], [1.574, 10.376, 13.319], [0.729, 5.894, 17.787], [10.37, 9.462, 14.549], [6.639, 6.374, 12.989], [3.028, 9.169, 14.685], [10.294, 0.463, 16.759], [9.461, 6.151, 15.783], [1.786, 0.796, 15.215], [0.982, 2.349, 16.381], [10.277, 3.592, 15.268], [8.798, 8.694, 11.957], [1.438, 7.248, 15.626]]}, "run_times": ["melt and quench of 2 cells with the learned potential PET-MAD, 64 runs (164 atoms): 4,223 to 5,994 s each on 4 vCPUs (AMD EPYC).", "r²SCAN relaxation in VASP, 128 runs (164 atoms): 2,207 to 19,687 s each on 16 vCPUs (AMD EPYC, Intel Xeon).", "HSE06 single point in VASP, 4 runs (164 atoms): 1,446 to 2,193 s each on 16 vCPUs (AMD EPYC)."]}